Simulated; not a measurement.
{"title": "Selective deposition: MoO₂Cl₂ [dichlorodioxomolybdenum] on a layer of the inhibitor Si(nBu)(OH)₃ [butyltrihydroxysilane] on amorphous SiO₂ with 4.1 OH per nm²", "layer": {"each_molecule_binds_by": "Si(nBu)(OH)₃ + H* → SiC₄H₁₁O₂* + H₂O", "molecules_in_the_full_cell": 4, "molecules_per_nm2": 2.8, "note": "The layer is taken as given here, whether or not it would form and last at a process's temperature."}, "notation": "A star marks what is bound to the surface, and an inhibitor's group is written as its formula in square brackets.", "series": [{"series": "Selective deposition: MoO₂Cl₂ [dichlorodioxomolybdenum] on a layer of Si(nBu)(OH)₃ [butyltrihydroxysilane] on each surface", "what_changes": "the surface"}, {"series": "Selective deposition: each precursor on a layer of Si(nBu)(OH)₃ [butyltrihydroxysilane] on amorphous SiO₂ with 4.1 OH per nm²", "what_changes": "the precursor"}, {"series": "Selective deposition: MoO₂Cl₂ [dichlorodioxomolybdenum] on a layer of each inhibitor on amorphous SiO₂ with 4.1 OH per nm²", "what_changes": "the inhibitor"}], "method": {"slab": "The slab was cut from a glass that the learned potential PET-MAD-S 1.6 quenched from the melt, and that r²SCAN+rVV10 relaxed to zero stress. Its lower part is held, and the cut bonds there are capped with H or OH. That potential chose which silanols to condense, and annealed the top, and r²SCAN+rVV10 then chose among several forms. Learned potentials proposed the layer's packing. For this record DFT relaxed all but the 34 held atoms of the slab's 169 (Si₃₃C₁₆H₅₂O₆₈), in a periodic cell of 12.05 by 12.04 Å at 91° (1.45 nm²) that is 30 Å high. Those atoms and that height are the full layer's.", "dft": "Plane-wave PAW DFT, with a cutoff of 540 eV (around which the plane waves fade out), the Γ point alone, Gaussian smearing of 0.01 eV and a dipole correction. Each gas is one molecule in a box, at the same cutoff. Structures were converged on r²SCAN+rVV10's own forces, to 0.05 eV/Å, or at worst 0.1, unless a doubt says otherwise, by our optimiser, in which a learned potential only chooses the next point. Each energy is then a single point with a search for lower electronic states, magnetic ones included. The values in HSE06-D3(BJ), optB88-vdW, rev-vdW-DF2 and ωB97M-V are such single points on r²SCAN+rVV10's structures, and not those methods' own minima or saddles.", "search": "The structures were proposed by the potential PET-MAD (PET-MAD-S 1.6, learned from r²SCAN without spin), with D3(BJ) added. For binding, the whole precursor was dropped on the layer from up to 32 starts, and the lowest were briefly annealed with the layer. A reaction's own start counts as bound too, unless the potential's way in to it has a hump that would hinder it. A lower start behind such a hump is noted, or listed as a reaction if it binds by over 1.8 eV. Each search's energies count from the lowest, in DFT, of a few forms of the layer alone, among them any lower one that it had itself made. These reactions were searched, unless a note says otherwise: up to three sorts with the face itself, at the roomiest places that the layer leaves, and the likeliest of a few sorts of attack on the inhibitor. For each, the precursor was lowered into the layer from up to 32 starts, held with its bonds half made, and annealed. The lowest structures were climbed to saddles, or scanned along those bonds. Where the top was low, the precursor was also drawn back out by stages, to look for a higher point on its way in. DFT then converged the best path's top and its products, but didn't follow the path between them. A saddle has a negative curvature in DFT along the reacting bonds, and may have soft unstable motions besides. Where none was reached, the top is a structure that springs held, without the springs' energy, which can lie above or below the true saddle. Where the way in has a top too, the values are for the one whose free energy at 500 K is estimated to be higher, and each rate takes whichever is higher by its own method and temperature. A second learned potential also annealed some of the best structures, and its structure is used where DFT found that clearly lower. Where that had lowered a saddle much, its products were also relaxed from there, and are given if they're clearly lower. A lower pose or path, or another reaction altogether, may exist.", "states": "All of these are r²SCAN+rVV10's, unless a key names another method. An atom's number is its place in the cell, and a bonded neighbour is any atom within about 1.3 times the sum of the covalent radii, which at a saddle can be a mere contact. Energies count from the surface before the step, with any arriving gas far away. A slab's gap and edges are those of the whole thin slab at its k-points, surface states and underside included, so they aren't the material's own. The dipole is the whole cell's, and is positive where its positive end is on top. The room above a site is the mean distance to the inhibitors' nearest heavy atom from points 1.5, 3 and 4.5 Å above it, each counted up to 6 Å. Positions are those of the precursor and the atoms that hold it, with the vacuum along +z.", "rates": "Rates are by transition-state theory, from each named method's energies on r²SCAN+rVV10's structures, with a value for each temperature. The spread is the range of the methods' logarithms. rev-vdW-DF2 and optB88-vdW are close kin, so their agreement shows little. Gases are ideal, with their translation, rigid rotation, symmetry number and spin. Calculated vibrations are r²SCAN+rVV10's harmonic ones, of the whole molecule and of the surface's light atoms that it engages. A small imaginary one counts as real, and any under 50 cm⁻¹ is raised to that. Estimated vibrations come from a rule of ours, which turns a gas's rigid motions into soft vibrations and is fitted to calculated ones, so their prefactors are only typical ones. On 919 calculated states, most of them outside that fit, it misses the free energy's thermal part by 12% on average (about 13-fold in a rate at 280 °C), and by far more with bulky ligands, so it's shifted to match a like calculated state where there is one. Every site is taken to cover 0.2 nm², to match the calculated one, to ignore its neighbours and to trap each molecule that strikes it while it's empty. Desorption follows from that by detailed balance. “At once” marks a constant over kT/h, about 10¹³ s⁻¹, where this theory fails and no spread is given. A reaction's rate is how fast an unreacted site is converted for good, if that were its only reaction. A product can fall back until its by-product leaves, or until a further step uses it up, which is assumed to take a second. Only the time that a site spends unreacted is counted, so a rate can exceed that step's. The rate includes the wait for a molecule, so it can't exceed the collisions, and methods that all reach that limit may still differ on the barrier. Tunnelling, other conformers and a weakly bound molecule's free gliding are left out, so the spread isn't the whole error. These are single steps on an ideal face, and not rates of growth."}, "known_errors": ["This method's transition states missed our check against measurements: r²SCAN+rVV10 put 18 of 19, mostly of small molecules on silicon and metals, lower against the gas than experiments do, and was off by 0.38 eV on average (76% of their mean size, or 3.7 decades in a rate at 250 °C), and rev-vdW-DF2 by 0.30 eV (59%). A second check judged r²SCAN+rVV10's mean errors by pass marks that we fixed beforehand. Its measurements are mostly of small molecules, and its desorptions mostly of weakly bound ones, near 200 K. The 55 free-energy barriers to desorption from metals were 22% off, mostly too high, which passes, but is no better than guessing one value for all (rev-vdW-DF2 was 30% off, mostly too low, and misses). Without Au and Ag r²SCAN+rVV10's error is 32%, which would miss. The 31 on bare oxides and graphite were 18% off, which passes (rev-vdW-DF2 was 29% off, and misses). The 20 prefactors of desorption were 1.5 decades off, mostly too high, which only just passes, but is no better than guessing one value for all. The 16 free-energy barriers to a first reaction on metals were 26% off, mostly too low, which misses (rev-vdW-DF2 was 26% off, mostly too low, and misses). The 14 free-energy barriers to a layer's decomposition on metals were 51% off, mostly too high, which misses, and is no better than guessing one value for all (rev-vdW-DF2 was 50% off, and misses). The worst was four times too high, in a perfect layer that left its fragments no free site, and 3 more layers gave no value. The 10 chances that a precursor reacts at a collision were 4.2 decades off, too high in 8, which misses, and is no better than guessing one value for all (rev-vdW-DF2 was 4.0 decades off, too high in 8, and misses). About half of those references are our estimates from the dose that saturates a face, whereas the calculation is for its best site. The 12 chances that H₂ or CH₄ reacts at a collision with a metal were 1.6 decades off, too high in 12, which passes (rev-vdW-DF2 was 1.0 decades off, too high in 10, and passes). The 43 full layers' densities were 27% off, which misses. On metals the outcome was right for 42 of 43 molecules that react on heating, and 18 of 27 that leave whole, which misses. Another 5 of its slowest cases hadn't ended. No rate was checked for a precursor of Mo, Ru or Hf, on a native oxide, or for any precursor on a layer.", "The layer is one packing in a small periodic cell, on an ideal slab, and a missing molecule repeats in every cell. A real layer has a range of gaps, and boundaries and dirt, and can spread aside to make room. A co-reactant can also change it, as by hydrolysing a silane's remaining ligands. So these numbers don't say whether a real film grows. No barrier in a layer has been checked against a measurement.", "Forty cases on layers were searched again, from another seed and with twice the effort. In r²SCAN+rVV10, 76 bound states moved by 0.06 eV on average (5% of the binding), and three were lower by 0.2 to 0.9 eV. 126 reactions' tops moved by 0.15 eV (13% of their mean distance from the gas's level): 12 were lower by 0.2 to 1.3 eV, and 14 higher by 0.2 to 1.0. So the fastest rate at 250 °C moved over a hundredfold on 17 of 75 faces. Both searches share their potentials and their rules for sites, and can miss the same path.", "Outside the rates, energies are electronic ones, extrapolated to no smearing, with no zero-point, thermal or entropy terms and no spin–orbit coupling. They hold for this slab and coverage, and the slab's size wasn't varied for this case.", "These are calculated steps on ideal slabs, and no forecast of whether or where a film grows, even where the methods agree. A rule that we built on such steps called 22 of 50 published cases of selective deposition rightly (44%), where always saying “no selectivity” gets 25.", "The SiO₂ slab isn't in its lowest form. The values here count from the slab as it was prepared, unless they say otherwise."], "doubts": ["This is one patch of 1.5 nm² of one glass, whose sites differ from each other and from other patches'. It has strained small rings, and hollows about 5 Å deep."], "on_the_full_layer": {"the_layer_alone": {"room_above_the_roomiest_site_Å": 2.5, "gap_eV": {"r²SCAN+rVV10": 5.04, "HSE06-D3(BJ)": 5.98}, "band_edges_from_the_vacuum_eV": {"r²SCAN+rVV10": {"highest_filled": -7.01, "lowest_empty": -1.97}, "HSE06-D3(BJ)": {"highest_filled": -7.7, "lowest_empty": -1.71}}, "dipole_e_Å": -0.55}, "binding": {"value": {"quantity": "adsorption energy of the whole precursor, which is negative where it binds", "eV": {"r²SCAN+rVV10": -1.06, "HSE06-D3(BJ)": -0.99, "optB88-vdW": -1.05, "rev-vdW-DF2": -0.8, "ωB97M-V": -1.07}, "agreement": "The slab's 5 methods with dispersion agree on the sign, and span 0.27 eV, or 25% of r²SCAN+rVV10's value."}, "held_by": "bonding of its Mo to an inhibitor's O, hydrogen bonding of its O to an inhibitor's H and hydrogen bonding of its Cl to an inhibitor's H", "shortest_distances_Å": {"its O to an inhibitor's H": 1.91, "its Mo to an inhibitor's O": 2.26}, "height_of_its_Mo_above_the_undisturbed_layer's_highest_heavy_atom_Å": -2.1, "bader_charge_of_the_bound_molecule_e": -0.12}, "reactions": [{"sort": "exchange of its Cl with the face's O–H", "equation": "O–H* + MoO₂Cl₂ → O–MoO₂Cl* + HCl"}, {"sort": "an attack at the inhibitor's own O–H", "equation": "[C₄H₁₀O₂Si]H* + MoO₂Cl₂ → [C₄H₁₀O₂Si]MoO₂Cl* + HCl", "outcome": "DFT converged a saddle, which in the learned potential leads from the whole precursor to the products. On the way in between the inhibitors, the potential found no hump that lay above both its own top of the reaction and a level 1.1 eV under the gas.", "values": [{"quantity": "energy of the saddle, from the layer and the gas apart", "eV": {"r²SCAN+rVV10": -0.31, "HSE06-D3(BJ)": -0.21, "optB88-vdW": -0.34, "rev-vdW-DF2": -0.07, "ωB97M-V": -0.25}, "agreement": "The slab's 5 methods with dispersion agree on the sign, and span 0.27 eV, or 87% of r²SCAN+rVV10's value."}, {"quantity": "barrier, from the bound precursor to the saddle", "eV": {"r²SCAN+rVV10": 0.75, "HSE06-D3(BJ)": 0.78, "optB88-vdW": 0.71, "rev-vdW-DF2": 0.73, "ωB97M-V": 0.81}, "agreement": "The slab's 5 methods with dispersion span 0.10 eV, or 13% of r²SCAN+rVV10's value."}, {"quantity": "reaction energy with all the products on the surface, from the layer and the gas apart", "eV": {"r²SCAN+rVV10": -0.48, "HSE06-D3(BJ)": -0.39, "optB88-vdW": -0.52, "rev-vdW-DF2": -0.25, "ωB97M-V": -0.46}, "agreement": "The slab's 5 methods with dispersion agree on the sign, and span 0.27 eV, or 56% of r²SCAN+rVV10's value."}, {"quantity": "reaction energy with its last product in the gas, from the layer and the gas apart", "eV": {"r²SCAN+rVV10": -0.17, "HSE06-D3(BJ)": -0.19, "optB88-vdW": -0.22, "rev-vdW-DF2": -0.02, "ωB97M-V": -0.22}, "agreement": "The slab's 5 methods with dispersion agree on the sign, and span 0.20 eV, or 118% of r²SCAN+rVV10's value."}], "states": [{"state": "the reaction's top", "energy_eV": -0.31, "lengths_Å": {"H131–Cl173": 1.38, "Mo170–O130": 1.97, "O130–H131": 1.48, "Mo170–Cl173": 2.87}, "height_of_its_Mo_above_the_undisturbed_layer's_highest_heavy_atom_Å": -2.3, "bonded_neighbours_Å": {"O130": "Si116 1.66, Mo170 1.97", "H131": "Cl173 1.38", "Mo170": "O171 1.69, O172 1.69, O130 1.97, O168 2.36, Cl174 2.29, Cl173 2.87", "Cl173": "H131 1.38, Mo170 2.87"}, "bader_charges_e": {"O130": -1.4, "H131": 0.46, "Mo170": 2.63, "Cl173": -0.48}, "gap_eV": {"r²SCAN+rVV10": 3.25, "HSE06-D3(BJ)": 4.29}, "dipole_e_Å": -0.75}, {"state": "the products on the surface", "energy_eV": -0.48, "lengths_Å": {"H131–Cl173": 1.32, "Mo170–O130": 1.89, "O130–H131": 2.71, "Mo170–Cl173": 2.92}, "height_of_its_Mo_above_the_undisturbed_layer's_highest_heavy_atom_Å": -2.2, "bonded_neighbours_Å": {"O130": "Si116 1.64, Mo170 1.89", "H131": "Cl173 1.32", "Mo170": "O171 1.69, O172 1.70, O130 1.89, O168 2.43, Cl174 2.32, Cl173 2.92", "Cl173": "H131 1.32, Mo170 2.92"}, "bader_charges_e": {"O130": -1.38, "H131": 0.4, "Mo170": 2.65, "Cl173": -0.4}, "gap_eV": {"r²SCAN+rVV10": 3.64, "HSE06-D3(BJ)": 4.67}, "dipole_e_Å": -0.91}, {"state": "the surface without what leaves", "energy_eV": -0.17, "lengths_Å": {"Mo170–O130": 1.86}, "height_of_its_Mo_above_the_undisturbed_layer's_highest_heavy_atom_Å": -2.3, "bonded_neighbours_Å": {"O130": "Si116 1.66, Mo170 1.86", "Mo170": "O171 1.69, O172 1.70, O130 1.86, O168 2.48, Cl174 2.28"}, "bader_charges_e": {"O130": -1.34, "Mo170": 2.64}, "gap_eV": {"r²SCAN+rVV10": 3.53, "HSE06-D3(BJ)": 4.57}, "dipole_e_Å": -0.82}], "positions_Å": {"the reaction's top": "Si116 5.61 6.21 15.87; O130 4.92 4.94 16.70; H131 4.83 3.52 16.30; O168 2.08 4.64 16.86; Mo170 3.91 4.54 18.35; O171 3.37 6.06 18.85; O172 5.27 4.24 19.32; Cl173 4.30 2.29 16.63; Cl174 2.53 3.06 19.42"}}], "rates": {"celsius": [250, 400, 550], "gas_pressure_Pa": 10, "log10_collisions_with_a_site_per_second": [4.2, 4.2, 4.1], "the_whole_molecule": {"vibrations": "estimated", "entropy_of_adsorption_J_per_mol_K_at_400_C_and_1_bar": -193, "desorption": {"log10_prefactor_per_second_at_400_C": 18.0, "arrhenius_activation_energy_eV_at_400_C": {"r²SCAN+rVV10": 1.04, "rev-vdW-DF2": 0.78, "optB88-vdW": 1.03, "HSE06-D3(BJ)": 0.97, "ωB97M-V": 1.05}, "log10_rate_constant_per_second": {"r²SCAN+rVV10": [8.0, 10.2, 11.6], "rev-vdW-DF2": [10.5, 12.2, 13.2], "optB88-vdW": [8.1, 10.3, 11.7], "HSE06-D3(BJ)": [8.7, 10.8, 12.1], "ωB97M-V": [7.9, 10.2, 11.6], "spread": [2.6, 2.0, 1.6]}}, "log10_share_of_sites_taken_if_it_did_not_react": {"r²SCAN+rVV10": [-3.8, -6.1, -7.5], "rev-vdW-DF2": [-6.2, -8.0, -9.1], "optB88-vdW": [-3.8, -6.1, -7.6], "HSE06-D3(BJ)": [-4.5, -6.6, -8.0], "ωB97M-V": [-3.7, -6.0, -7.5], "spread": [2.5, 2.0, 1.6]}}, "reactions": [{"equation": "O–H* + MoO₂Cl₂ → O–MoO₂Cl* + HCl"}, {"equation": "[C₄H₁₀O₂Si]H* + MoO₂Cl₂ → [C₄H₁₀O₂Si]MoO₂Cl* + HCl, where the inhibitor's group is in square brackets", "vibrations": "calculated and estimated", "over_its_transition_state_from_the_bound_molecule": {"log10_prefactor_per_second_at_400_C": 13.2, "arrhenius_activation_energy_eV_at_400_C": {"r²SCAN+rVV10": 0.75, "rev-vdW-DF2": 0.74, "optB88-vdW": 0.72, "HSE06-D3(BJ)": 0.78, "ωB97M-V": 0.82}, "log10_rate_constant_per_second": {"r²SCAN+rVV10": [6.0, 7.6, 8.6], "rev-vdW-DF2": [6.2, 7.7, 8.7], "optB88-vdW": [6.3, 7.8, 8.8], "HSE06-D3(BJ)": [5.7, 7.4, 8.4], "ωB97M-V": [5.4, 7.1, 8.2], "spread": [0.9, 0.7, 0.6]}}, "log10_reverse_rate_constant_per_second": {"r²SCAN+rVV10": [11.2, 11.6, 11.9], "rev-vdW-DF2": [11.1, 11.5, 11.9], "optB88-vdW": [11.0, 11.5, 11.8], "HSE06-D3(BJ)": [11.0, 11.5, 11.8], "ωB97M-V": [10.8, 11.3, 11.7], "spread": [0.4, 0.3, 0.2]}, "desorption_of_its_by_product": "at once", "log10_chance_that_a_colliding_molecule_reacts_before_it_leaves": {"r²SCAN+rVV10": [-2.0, -2.7, -3.0], "rev-vdW-DF2": [-4.3, -4.5, -4.5], "optB88-vdW": [-1.7, -2.5, -2.9], "HSE06-D3(BJ)": [-3.0, -3.4, -3.7], "ωB97M-V": [-2.6, -3.1, -3.4], "spread": [2.6, 2.0, 1.6]}, "log10_rate_per_site_per_second_if_it_were_the_only_reaction": {"r²SCAN+rVV10": [2.2, 1.5, 1.1], "rev-vdW-DF2": [-0.1, -0.3, -0.4], "optB88-vdW": [2.5, 1.7, 1.2], "HSE06-D3(BJ)": [1.2, 0.7, 0.5], "ωB97M-V": [1.7, 1.1, 0.7], "spread": [2.6, 2.0, 1.6]}}]}}, "on_the_layer_with_one_molecule_missing": {"the_layer_alone": {"room_above_the_roomiest_site_Å": 3.3, "gap_eV": {"r²SCAN+rVV10": 5.17, "HSE06-D3(BJ)": 6.15}, "band_edges_from_the_vacuum_eV": {"r²SCAN+rVV10": {"highest_filled": -7.35, "lowest_empty": -2.17}, "HSE06-D3(BJ)": {"highest_filled": -8.08, "lowest_empty": -1.93}}, "dipole_e_Å": -0.7}, "binding": {"value": {"quantity": "adsorption energy of the whole precursor, which is negative where it binds", "eV": {"r²SCAN+rVV10": -1.05, "HSE06-D3(BJ)": -1.03, "optB88-vdW": -1.04, "rev-vdW-DF2": -0.76, "ωB97M-V": -1.05}, "agreement": "The slab's 5 methods with dispersion agree on the sign, and span 0.29 eV, or 28% of r²SCAN+rVV10's value."}, "held_by": "bonding of its Mo to an inhibitor's O, bonding of its Mo to the face's O, hydrogen bonding of its O to an inhibitor's H and hydrogen bonding of its Cl to the face's H", "shortest_distances_Å": {"its O to an inhibitor's H": 1.91, "its Mo to the face's O": 2.5, "its Mo to an inhibitor's O": 2.19}, "height_of_its_Mo_above_the_undisturbed_layer's_highest_heavy_atom_Å": -3.4, "bader_charge_of_the_bound_molecule_e": -0.13}, "reactions": [{"sort": "exchange of its Cl with the face's O–H", "equation": "O–H* + MoO₂Cl₂ → O–MoO₂Cl* + HCl", "outcome": "DFT converged a saddle, which in the learned potential leads from the whole precursor to the products. On the way in between the inhibitors, the potential found no hump that lay above both its own top of the reaction and a level 1.1 eV under the gas.", "values": [{"quantity": "energy of the saddle, from the layer and the gas apart", "eV": {"r²SCAN+rVV10": -0.57, "HSE06-D3(BJ)": -0.58, "optB88-vdW": -0.6, "rev-vdW-DF2": -0.34, "ωB97M-V": -0.47}, "agreement": "The slab's 5 methods with dispersion agree on the sign, and span 0.26 eV, or 46% of r²SCAN+rVV10's value."}, {"quantity": "barrier, from the bound precursor to the saddle", "eV": {"r²SCAN+rVV10": 0.48, "HSE06-D3(BJ)": 0.45, "optB88-vdW": 0.44, "rev-vdW-DF2": 0.42, "ωB97M-V": 0.58}, "agreement": "The slab's 5 methods with dispersion span 0.16 eV, or 33% of r²SCAN+rVV10's value."}, {"quantity": "reaction energy with all the products on the surface, from the layer and the gas apart", "eV": {"r²SCAN+rVV10": -0.99, "HSE06-D3(BJ)": -1.04, "optB88-vdW": -1.07, "rev-vdW-DF2": -0.78, "ωB97M-V": -0.99}, "agreement": "The slab's 5 methods with dispersion agree on the sign, and span 0.29 eV, or 29% of r²SCAN+rVV10's value."}, {"quantity": "reaction energy with its last product in the gas, from the layer and the gas apart", "eV": {"r²SCAN+rVV10": -0.53, "HSE06-D3(BJ)": -0.63, "optB88-vdW": -0.59, "rev-vdW-DF2": -0.38, "ωB97M-V": -0.57}, "agreement": "The slab's 5 methods with dispersion agree on the sign, and span 0.25 eV, or 47% of r²SCAN+rVV10's value."}], "states": [{"state": "the reaction's top", "energy_eV": -0.57, "lengths_Å": {"H98–Cl157": 1.49, "Mo153–O97": 2.08, "O97–H98": 1.28, "Mo153–Cl157": 2.72}, "height_of_its_Mo_above_the_undisturbed_layer's_highest_heavy_atom_Å": -3.7, "bonded_neighbours_Å": {"O97": "Si79 1.64, Mo153 2.08", "H98": "Cl157 1.49", "Mo153": "O155 1.68, O154 1.70, O97 2.08, O113 2.25, Cl156 2.30, Cl157 2.72", "Cl157": "H98 1.49, Mo153 2.72"}, "bader_charges_e": {"O97": -1.43, "H98": 0.51, "Mo153": 2.63, "Cl157": -0.54}, "gap_eV": {"r²SCAN+rVV10": 2.66, "HSE06-D3(BJ)": 3.74}, "dipole_e_Å": -0.76}, {"state": "the products on the surface", "energy_eV": -0.99, "lengths_Å": {"H98–Cl157": 1.32, "Mo153–O97": 1.92, "O97–H98": 2.75, "Mo153–Cl157": 3.03}, "height_of_its_Mo_above_the_undisturbed_layer's_highest_heavy_atom_Å": -3.9, "bonded_neighbours_Å": {"O97": "Si79 1.62, Mo153 1.92", "H98": "Cl157 1.32", "Mo153": "O155 1.68, O154 1.70, O97 1.92, O113 2.28, Cl156 2.34", "Cl157": "H98 1.32"}, "bader_charges_e": {"O97": -1.41, "H98": 0.39, "Mo153": 2.65, "Cl157": -0.38}, "gap_eV": {"r²SCAN+rVV10": 3.15, "HSE06-D3(BJ)": 4.21}, "dipole_e_Å": -0.65}, {"state": "the surface without what leaves", "energy_eV": -0.53, "lengths_Å": {"Mo153–O97": 1.9}, "height_of_its_Mo_above_the_undisturbed_layer's_highest_heavy_atom_Å": -3.9, "bonded_neighbours_Å": {"O97": "Si79 1.63, Mo153 1.90", "Mo153": "O155 1.69, O154 1.70, O97 1.90, O113 2.30, Cl156 2.30"}, "bader_charges_e": {"O97": -1.39, "Mo153": 2.65}, "gap_eV": {"r²SCAN+rVV10": 3.16, "HSE06-D3(BJ)": 4.23}, "dipole_e_Å": -0.59}], "positions_Å": {"the reaction's top": "Si79 11.27 6.56 14.94; O97 11.70 5.41 16.03; H98 11.34 5.52 17.25; O113 12.27 2.91 16.88; Mo153 13.53 4.78 16.78; O154 14.24 4.13 15.38; O155 14.21 6.32 16.86; Cl156 14.75 3.78 18.45; Cl157 11.70 5.38 18.70"}}, {"sort": "an attack at the inhibitor's own O–H", "equation": "[C₄H₁₀O₂Si]H* + MoO₂Cl₂ → [C₄H₁₀O₂Si]MoO₂Cl* + HCl"}], "rates": {"celsius": [250, 400, 550], "gas_pressure_Pa": 10, "log10_collisions_with_a_site_per_second": [4.2, 4.2, 4.1], "the_whole_molecule": {"vibrations": "estimated", "entropy_of_adsorption_J_per_mol_K_at_400_C_and_1_bar": -202, "desorption": {"log10_prefactor_per_second_at_400_C": 18.5, "arrhenius_activation_energy_eV_at_400_C": {"r²SCAN+rVV10": 1.07, "rev-vdW-DF2": 0.78, "optB88-vdW": 1.06, "HSE06-D3(BJ)": 1.05, "ωB97M-V": 1.07}, "log10_rate_constant_per_second": {"r²SCAN+rVV10": [8.2, 10.5, 11.9], "rev-vdW-DF2": [10.9, 12.6, "at once"], "optB88-vdW": [8.2, 10.5, 12.0], "HSE06-D3(BJ)": [8.3, 10.6, 12.0], "ωB97M-V": [8.2, 10.5, 11.9], "spread": [2.7, 2.1, null]}}, "log10_share_of_sites_taken_if_it_did_not_react": {"r²SCAN+rVV10": [-4.0, -6.3, -7.8], "rev-vdW-DF2": [-6.7, -8.5, -9.6], "optB88-vdW": [-4.0, -6.4, -7.9], "HSE06-D3(BJ)": [-4.1, -6.5, -7.9], "ωB97M-V": [-4.0, -6.3, -7.8], "spread": [2.7, 2.2, 1.8]}}, "reactions": [{"equation": "O–H* + MoO₂Cl₂ → O–MoO₂Cl* + HCl", "vibrations": "calculated and estimated", "over_its_transition_state_from_the_bound_molecule": {"log10_prefactor_per_second_at_400_C": 13.2, "arrhenius_activation_energy_eV_at_400_C": {"r²SCAN+rVV10": 0.49, "rev-vdW-DF2": 0.42, "optB88-vdW": 0.45, "HSE06-D3(BJ)": 0.46, "ωB97M-V": 0.59}, "log10_rate_constant_per_second": {"r²SCAN+rVV10": [8.6, 9.6, 10.3], "rev-vdW-DF2": [9.2, 10.1, 10.6], "optB88-vdW": [8.9, 9.9, 10.5], "HSE06-D3(BJ)": [8.9, 9.8, 10.4], "ωB97M-V": [7.6, 8.8, 9.6], "spread": [1.6, 1.3, 1.0]}}, "log10_reverse_rate_constant_per_second": {"r²SCAN+rVV10": [8.7, 9.7, 10.4], "rev-vdW-DF2": [8.6, 9.6, 10.3], "optB88-vdW": [8.3, 9.4, 10.1], "HSE06-D3(BJ)": [8.3, 9.4, 10.1], "ωB97M-V": [7.7, 9.0, 9.7], "spread": [1.0, 0.7, 0.7]}, "desorption_of_its_by_product": {"log10_prefactor_per_second_at_400_C": 16.3, "arrhenius_activation_energy_eV_at_400_C": {"r²SCAN+rVV10": 0.46, "optB88-vdW": 0.48, "HSE06-D3(BJ)": 0.42, "ωB97M-V": 0.42}, "log10_rate_constant_per_second": {"r²SCAN+rVV10": [11.8, 12.8, "at once"], "rev-vdW-DF2": [12.3, "at once", "at once"], "optB88-vdW": [11.6, 12.7, "at once"], "HSE06-D3(BJ)": [12.2, 13.1, "at once"], "ωB97M-V": [12.2, 13.1, "at once"], "spread": [0.7, null, null]}}, "log10_chance_that_a_colliding_molecule_reacts_before_it_leaves": {"r²SCAN+rVV10": [-0.1, -0.9, -1.7], "rev-vdW-DF2": [-1.8, -2.6, -3.1], "optB88-vdW": [-0.1, -0.8, -1.5], "HSE06-D3(BJ)": [-0.1, -0.9, -1.6], "ωB97M-V": [-0.7, -1.7, -2.3], "spread": [1.7, 1.8, 1.6]}, "log10_rate_per_site_per_second_if_it_were_the_only_reaction": {"r²SCAN+rVV10": [4.1, 3.2, 2.4], "rev-vdW-DF2": [2.4, 1.6, 1.1], "optB88-vdW": [4.1, 3.4, 2.6], "HSE06-D3(BJ)": [4.1, 3.3, 2.5], "ωB97M-V": [3.5, 2.5, 1.8], "spread": [1.7, 1.8, 1.5]}}, {"equation": "[C₄H₁₀O₂Si]H* + MoO₂Cl₂ → [C₄H₁₀O₂Si]MoO₂Cl* + HCl, where the inhibitor's group is in square brackets", "vibrations": "calculated and estimated", "over_its_transition_state_from_the_bound_molecule": {"log10_prefactor_per_second_at_400_C": 13.4, "log10_rate_constant_per_second": {"r²SCAN+rVV10": [6.3, 7.9, 8.9], "rev-vdW-DF2": [7.1, 8.5, 9.4], "optB88-vdW": [6.6, 8.1, 9.1], "HSE06-D3(BJ)": [6.3, 7.8, 8.9], "ωB97M-V": [5.4, 7.1, 8.3], "spread": [1.7, 1.4, 1.1]}}, "log10_rate_per_site_per_second_if_it_were_the_only_reaction": {"r²SCAN+rVV10": [2.3, 1.5, 1.1], "rev-vdW-DF2": [0.3, 0.0, -0.2], "optB88-vdW": [2.5, 1.7, 1.2], "HSE06-D3(BJ)": [2.2, 1.4, 0.9], "ωB97M-V": [1.4, 0.8, 0.5], "spread": [2.2, 1.7, 1.4]}}]}}, "run_times": ["annealing of the layer with the learned potential PET-MAD and D3(BJ), 2 runs (152 to 169 atoms): 1,009 to 1,497 s each on 16 vCPUs (AMD EPYC).", "search for the precursor's poses on the layer with the learned potential PET-MAD and D3(BJ), 2 runs (157 to 174 atoms): 691 to 1,228 s each on 16 vCPUs (AMD EPYC, Intel Xeon).", "search for the precursor's reaction in the layer with the learned potential PET-MAD and D3(BJ), 4 runs (157 to 174 atoms): 3,555 to 3,694 s each on 16 vCPUs (AMD EPYC).", "r²SCAN+rVV10 relaxation of a molecule in the DFT code, with the learned potential PET-MAD choosing the steps, 2 runs (2 to 5 atoms): 15 to 22 s each on 8 vCPUs (AMD EPYC).", "r²SCAN+rVV10 single point of a molecule in the DFT code, with a search for lower electronic states, 2 runs (2 to 5 atoms): 16 to 33 s each on 8 vCPUs (AMD EPYC).", "r²SCAN+rVV10 relaxation, with the learned potential PET-MAD choosing the steps, 25 runs (152 to 174 atoms): 23 to 388 s each on 16 vCPUs (AMD EPYC, Intel Xeon).", "anneals by molecular dynamics, and relaxations with a learned potential, and not DFT, 6 runs (157 to 174 atoms): 100 to 235 s each on one shared H100.", "r²SCAN+rVV10 single point, with a search for lower electronic states, 17 runs (152 to 174 atoms): 56 to 315 s each on 16 vCPUs (AMD EPYC, Intel Xeon).", "r²SCAN+rVV10 search for a saddle in the DFT code, with the learned potential PET-MAD choosing the steps, 7 runs (157 to 174 atoms): 83 to 217 s each on 16 vCPUs (AMD EPYC, Intel Xeon).", "rev-vdW-DF2 single point, with a search for lower electronic states, 3 runs (152 to 172 atoms): 37 to 120 s each on 16 vCPUs (AMD EPYC, Intel Xeon).", "optB88-vdW single point, with a search for lower electronic states, 3 runs (152 to 172 atoms): 46 to 120 s each on 16 vCPUs (AMD EPYC, Intel Xeon).", "HSE06-D3(BJ) single point, with a search for lower electronic states, 3 runs (152 to 172 atoms): 236 to 345 s each on 16 vCPUs (AMD EPYC, Intel Xeon).", "ωB97M-V single point, with a search for lower electronic states, 3 runs (152 to 172 atoms): 508 to 1,217 s each on 16 vCPUs (AMD EPYC, Intel Xeon).", "rev-vdW-DF2 single point of a molecule in the DFT code, with a search for lower electronic states, 2 runs (2 to 5 atoms): 15 to 16 s each on 8 vCPUs (AMD EPYC).", "optB88-vdW single point of a molecule in the DFT code, with a search for lower electronic states, 2 runs (2 to 5 atoms): 11 to 15 s each on 8 vCPUs (AMD EPYC).", "HSE06-D3(BJ) single point of a molecule in the DFT code, with a search for lower electronic states, 2 runs (2 to 5 atoms): 14 to 23 s each on 8 vCPUs (AMD EPYC).", "ωB97M-V single point of a molecule in the DFT code, with a search for lower electronic states, 2 runs (2 to 5 atoms): 35 to 38 s each on 8 vCPUs (AMD EPYC).", "rev-vdW-DF2 single points on 7 structures in the DFT code, with a search for lower electronic states, 2 runs (157 to 174 atoms): 329 to 373 s each on 16 vCPUs (AMD EPYC).", "optB88-vdW single points on 7 structures in the DFT code, with a search for lower electronic states, 2 runs (157 to 174 atoms): 327 to 357 s each on 16 vCPUs (AMD EPYC).", "HSE06-D3(BJ) single points on 7 structures in the DFT code, with a search for lower electronic states, 2 runs (157 to 174 atoms): 1,496 to 4,524 s each on 16 vCPUs (AMD EPYC, Intel Xeon).", "ωB97M-V single points on 7 structures in the DFT code, with a search for lower electronic states, 2 runs (157 to 174 atoms): 5,136 to 15,562 s each on 16 vCPUs (AMD EPYC, Intel Xeon).", "r²SCAN+rVV10 force constants by finite differences in the DFT code, 6 runs (152 to 174 atoms): 276 to 1,612 s each on 16 vCPUs (AMD EPYC, Intel Xeon).", "r²SCAN+rVV10 force constants by finite differences in the DFT code (5 atoms): 143 s on 8 vCPUs (AMD EPYC)."]}